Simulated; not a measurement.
{"formula": "Li6NBr3", "space_group": "Ibca", "property": "spin–orbit splittings at the band edges", "method": {"name": "r²SCAN with spin–orbit coupling", "program": "dft", "known_error": "In our tests on 11 semiconductors with no atom heavier than tellurium, r²SCAN's split-off energies were typically 5% under the measured ones (in Carrier and Wei, arXiv:cond-mat/0403409), while its gaps are usually too narrow, and its spin splittings have had only one test against measurement (Sakano et al., arXiv:1205.3005)."}, "notes": ["The bands, and so the gap, were made self-consistent with spin–orbit coupling, with no atom moved.", "The crystal has an inversion, which with time reversal keeps every level twofold, so no band's spins are split.", "The remaining notes are on the crystal's structure and ground state.", "The gap in r²SCAN is typically 20 to 30% too narrow, by our tests."], "structure": {"cell": {"a": 11.409, "b": 11.508, "c": 22.569}, "sites": [["Li", "16f", 0.0649, 0.1058, 0.0578], ["Li", "16f", 0.1066, 0.1114, 0.4646], ["Li", "16f", 0.1123, 0.0667, 0.9465], ["Li", "16f", 0.1358, 0.142, 0.2191], ["Li", "16f", 0.1462, 0.1792, 0.8067], ["Li", "16f", 0.1839, 0.1442, 0.6934], ["N", "8a", 0, 0, 0], ["N", "8b", 0.25, 0.25, 0.25], ["Br", "8c", 0.4713, 0, 0.25], ["Br", "8d", 0.25, 0.2306, 0], ["Br", "8e", 0, 0.25, 0.1368], ["Br", "8e", 0, 0.25, 0.3857], ["Br", "16f", 0.231, 0.0102, 0.127]], "relaxed_in": "r²SCAN", "starting_structure": "a calculated one from the Materials Project"}, "values": {"r²SCAN_gap_without_the_coupling_eV": 2.9, "r²SCAN_gap_with_the_coupling_eV": 2.89, "valence_top_at": "Γ", "conduction_bottom_at": "Γ", "valence_spin_splitting_meV": 0, "valence_spin_splitting_coefficient_α_eV_Å": 0, "conduction_spin_splitting_meV": 0, "conduction_spin_splitting_coefficient_α_eV_Å": 0}, "ground_state": {"method": "r²SCAN", "program": "dft", "energy_above_hull_meV_per_atom": 8, "magnetic_order": "none"}, "notes_on_the_results": {"notes": ["Without the coupling, neither edge is a threefold level that lies clear of the other bands, so no split-off energy is given."]}, "run_times": {"this_property": ["r²SCAN+SOC single point with band energies (80 atoms, 9 k-points, with a search for the band edges over many further k-points): 55 s on 16 vCPUs (AMD EPYC)."]}}